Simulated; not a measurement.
{"formula": "CePu2PN5", "space_group": "I4/mcm", "property": "band gap", "method": {"name": "HSE06, without phonons or spin–orbit coupling", "program": "dft", "known_error": "We have no test on such magnets, and in our tests on four magnetic dioxides of actinides HSE06 missed the measured gap by 0.3 eV on average."}, "notes": ["The least direct gap is taken within one spin.", "HSE06's band edges were sought on its k-mesh, at points where the ground state's bands lie at or near their edges, and where its own levels pointed to a narrower gap. So a place that symmetry doesn't fix is usually taken from those bands, and is only rough.", "HSE06 with spin–orbit coupling isn't set up here for magnets.", "Spin–orbit coupling, which is left out, splits a partly filled f shell, and may change this gap markedly.", "Coordinates of k are in the reciprocal axes of the conventional cell.", "The remaining notes are on the crystal's structure and ground state.", "r²SCAN leaves the 4f electron of trivalent Ce at the Fermi level, which can make an insulator a metal. A partly filled 4f shell has several states in r²SCAN, and a calculation can end in one that is up to 0.1 eV per atom above the lowest.", "A partly filled 5f shell has several states in r²SCAN, and a calculation can end in one that is up to 0.1 eV per atom above the lowest, with another gap and another ranking of the magnetic orders. In our tests, r²SCAN's volumes for metals with moments on plutonium ran from 6% too small to 10% too large.", "The ground state's moments on plutonium are the spins alone, without the orbital moments that spin–orbit coupling brings. The real moments on plutonium, and their order, may be quite different, and in many such metals they vanish.", "DFT can miss strong correlation in the 5f bands of plutonium, so the real states at the Fermi level may be quite different.", "r²SCAN can give a metal moments that are too large, or that the real one lacks, and can choose the wrong order."], "caution": "The crystal's structure or ground state is in some doubt; see the notes after the results.", "structure": {"cell": {"a": 6.579, "c": 10.764}, "sites": [["Ce", "4a", 0, 0, 0.25], ["Pu", "8h", 0.18, 0.68, 0], ["P", "4b", 0, 0.5, 0.25], ["N", "4c", 0, 0, 0], ["N", "16l", 0.1367, 0.6367, 0.3475]], "relaxed_in": "r²SCAN", "starting_structure": "a calculated one from the Alexandria database"}, "values": {"band_gap_eV": 0.59, "gap_type": "indirect", "valence_top_at": "zone-boundary point k = (0, 0, 1)", "conduction_bottom_at": "zone-boundary point k = (0.5, 0.5, 0)", "least_direct_gap_eV": 0.78, "least_direct_gap_at": "near k = (0.13, 0.12, 1)", "band_gap_with_spin_orbit_eV": null}, "ground_state": {"method": "r²SCAN", "program": "dft", "energy_above_hull_meV_per_atom": 0, "band_gap_eV": 0.0, "band_gap_with_spin_orbit_eV": 0.0, "magnetic_order": "ferromagnetic"}, "notes_on_the_results": {"notes": ["Both edges belong to the majority spin.", "The structure was relaxed as a metal's, since r²SCAN leaves it no gap.", "The remaining notes are on the crystal's structure and ground state.", "Spin–orbit coupling takes the ground state's density of states at the Fermi level from 0.49 to 1.13 per eV per atom. So large a change may come from a sharp peak, and is then unreliable."]}, "run_times": {"this_property": ["HSE06 single point with band energies, 5 runs (18 atoms, 75 k-points, spin-polarised): from 11 min (bands at 8 k-points) to 34 min (bands at 7 k-points) on 16 vCPUs, summing to 1.7 h.", "PBEsol+U single point, 2 runs (18 atoms, 16 k-points, spin-polarised): 15 to 50 s each on 4 vCPUs.", "PBEsol+U search for the lowest filling of the orbitals (18 atoms, 16 k-points, spin-polarised, light settings): 12 min on 4 vCPUs (Intel Xeon).", "Together these used 28 vCPU-hours."]}}